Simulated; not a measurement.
{"material": "amorphous Sc₀.₇Al₀.₃O₁.₅ on GaN", "family": "amorphous insulators on GaN and silicon carbide", "design": {"channel": "GaN", "host": "Sc", "guest": "Al", "share": 0.3, "nitrogen": 0}, "what": "one cell of amorphous Sc₀.₇Al₀.₃O₁.₅", "formula": "Al13Sc31O66", "method": "Quenched from the melt with the learned potential PET-MAD, which also gave the vibrations, and relaxed with its cell in r²SCAN (our DFT code). The gap with vibrations is from one snapshot, so its difference from the gap at rest is noisy. A gap is at Γ. It passes over one filled level for every 20 anions, and up to as many empty ones that are spread over fewer than ten atoms. Our DFT code is version 0.2.0, and VASP is version 6.6.1, in our patched build r10. PET-MAD gives forces in two ways, as the gradient of its energy and by a quicker direct prediction, which needn't agree with it. This cell was quenched with the gradient, and the glasses in the method's own check against measurements with the direct forces. The optical permittivity is from r²SCAN in VASP.", "check_against_measurements": {"summary": "Barriers for holes were compared with 18 photoemission values from three groups, mostly of simple oxides on GaN. A change of insulator within one group's values was 0.63 eV off, against 1.03 eV for predicting no change, but among the metal oxides alone it was hardly better than predicting no change. Barriers for electrons failed the same check (1.6 eV off, no better than no change), and oxynitrides, the interface's own dipole and the other properties are unchecked.", "properties": {"barrier for holes": {"bar": "missed, with an error in a change of 0.63 eV, where 0.5 was allowed and predicting no change gives 1.03", "least_change_taken_as_resolved": "0.65 eV"}}, "failed": {"barrier for electrons": "an error in a change of 1.63 eV, against a bar of 0.50 and 1.60 for predicting no change"}}, "known_limit": "Against 12 measured cases on GaN and SiC, ten of this method's conduction edges were within about 0.8 eV, as often high as low. MgO's was about 3 eV too low, and that of an oxide of Al and Ti 1.5 eV too high. So a change in the barrier for electrons between insulators was no better than predicting none.", "caveats": ["By our own rule, a cell is partly crystallised if its cations' strongest Bragg peak is over half a perfect crystal's. Glassy ones have 0.15 to 0.4 of it, and some lie between.", "The hybrid's gaps of these glasses can miss those of real films by about 2 eV either way. Silica's is 9.9 eV against a measured 8.9 (Afanas'ev and Stesmans, 2000), and MgO's barriers on GaN are 2.3 eV for holes and 0.1 for electrons, against a measured 1.2 and 2.8 (Supardan and colleagues, 2019)."], "quench_ps": 14.4, "partly_crystallised": false, "density_g_cm3": 3.564, "optical_permittivity_zz": 3.821, "gap_ev": {"r2scan": 4.579, "hse06": 5.827, "dielectric_dependent_pbe0": 6.694, "dielectric_dependent_pbe0_with_vibrations": 6.407}, "cations": {"Al": {"anions_around": 4.769, "median_bond_angstrom": 1.828}, "Sc": {"anions_around": 6.0, "median_bond_angstrom": 2.117}}, "largest_force_left_ev_angstrom": 0.036, "structure_from_learned_potential": {"lattice_angstrom": [[10.933, 0.0, 0.0], [0.0, 10.933, 0.0], [0.0, 0.0, 10.933]], "sites_fractional": [["Al", 0.6028, 0.0403, 0.4605], ["O", 0.6707, 0.5008, 0.3204], ["O", 0.9483, 0.6587, 0.6827], ["Sc", 0.4363, 0.8401, 0.3305], ["O", 0.8655, 0.7556, 0.9845], ["Sc", 0.0059, 0.018, 0.6114], ["O", 0.6158, 0.4742, 0.7609], ["O", 0.143, 0.0338, 0.4769], ["Sc", 0.6228, 0.0839, 0.1888], ["O", 0.1755, 0.4379, 0.0006], ["O", 0.7396, 0.5962, 0.5366], ["O", 0.0062, 0.843, 0.2369], ["O", 0.4964, 0.42, 0.5697], ["Sc", 0.1152, 0.204, 0.4051], ["O", 0.3853, 0.055, 0.822], ["Sc", 0.9014, 0.253, 0.6976], ["Sc", 0.6856, 0.3774, 0.9061], ["Sc", 0.1916, 0.9742, 0.8605], ["Sc", 0.433, 0.2822, 0.4436], ["O", 0.481, 0.692, 0.6136], ["Sc", 0.5242, 0.5684, 0.4508], ["O", 0.783, 0.2329, 0.8512], ["O", 0.6832, 0.6771, 0.1094], ["Sc", 0.7678, 0.5872, 0.7176], ["O", 0.4346, 0.442, 0.3366], ["Sc", 0.3381, 0.1337, 0.2125], ["O", 0.159, 0.4986, 0.3028], ["Al", 0.6116, 0.3329, 0.649], ["O", 0.3446, 0.6373, 0.424], ["Sc", 0.8738, 0.8555, 0.8182], ["O", 0.4115, 0.6012, 0.8874], ["O", 0.3874, 0.759, 0.1758], ["Sc", 0.1362, 0.2632, 0.054], ["Sc", 0.0199, 0.4648, 0.911], ["Sc", 0.4244, 0.5271, 0.7235], ["O", 0.5127, 0.0711, 0.0338], ["Al", 0.8416, 0.1723, 0.2987], ["Al", 0.847, 0.3378, 0.1391], ["O", 0.3469, 0.8664, 0.9666], ["O", 0.691, 0.9028, 0.4943], ["O", 0.4849, 0.9816, 0.5793], ["O", 0.3243, 0.2535, 0.0608], ["Al", 0.3236, 0.7322, 0.5651], ["O", 0.0819, 0.6442, 0.8965], ["O", 0.5139, 0.2326, 0.2532], ["Sc", 0.0658, 0.0085, 0.1418], ["Al", 0.807, 0.594, 0.0346], ["O", 0.5856, 0.1896, 0.5436], ["O", 0.6041, 0.0031, 0.7812], ["O", 0.4366, 0.5334, 0.1188], ["Al", 0.4834, 0.9546, 0.9192], ["Al", 0.4969, 0.1106, 0.688], ["O", 0.5708, 0.7197, 0.3488], ["Sc", 0.1192, 0.7121, 0.7358], ["O", 0.0431, 0.3483, 0.7672], ["O", 0.9525, 0.5873, 0.1072], ["Al", 0.7327, 0.8484, 0.0401], ["O", 0.1229, 0.0965, 0.9789], ["O", 0.1841, 0.3429, 0.5256], ["O", 0.7375, 0.4434, 0.0881], ["O", 0.5868, 0.8352, 0.9646], ["Sc", 0.482, 0.6985, 0.0254], ["Sc", 0.2145, 0.2736, 0.6934], ["O", 0.8374, 0.7095, 0.3272], ["O", 0.9721, 0.1901, 0.5408], ["O", 0.9544, 0.0625, 0.2917], ["Sc", 0.554, 0.4018, 0.1908], ["O", 0.7936, 0.9707, 0.9431], ["Sc", 0.3122, 0.5786, 0.2511], ["Al", 0.0374, 0.7189, 0.0341], ["O", 0.2388, 0.9536, 0.2102], ["O", 0.7691, 0.1956, 0.1509], ["O", 0.7315, 0.7636, 0.7441], ["O", 0.8574, 0.0467, 0.7206], ["O", 0.8805, 0.3287, 0.3031], ["Sc", 0.9087, 0.6986, 0.5081], ["O", 0.9648, 0.5237, 0.4474], ["Al", 0.7437, 0.0771, 0.8334], ["Al", 0.6962, 0.6583, 0.2735], ["O", 0.5037, 0.0077, 0.3231], ["Sc", 0.8355, 0.9109, 0.3368], ["O", 0.1392, 0.1798, 0.2133], ["Sc", 0.4417, 0.2096, 0.9262], ["O", 0.1696, 0.6883, 0.1471], ["O", 0.2613, 0.8386, 0.6829], ["O", 0.362, 0.1832, 0.6143], ["O", 0.1578, 0.0911, 0.7114], ["Sc", 0.8076, 0.442, 0.4455], ["O", 0.3008, 0.1848, 0.376], ["O", 0.95, 0.8847, 0.4904], ["Sc", 0.1558, 0.5186, 0.4837], ["O", 0.7239, 0.9191, 0.1837], ["O", 0.3395, 0.3683, 0.8044], ["O", 0.5587, 0.2393, 0.7741], ["O", 0.7253, 0.0908, 0.3635], ["Sc", 0.6046, 0.842, 0.6381], ["O", 0.2472, 0.5982, 0.642], ["O", 0.3043, 0.8605, 0.4556], ["Al", 0.2542, 0.8283, 0.1002], ["O", 0.533, 0.3515, 0.0003], ["O", 0.7716, 0.3578, 0.6114], ["Sc", 0.1207, 0.8775, 0.3815], ["O", 0.0968, 0.7053, 0.4416], ["O", 0.0435, 0.8834, 0.7655], ["O", 0.1109, 0.866, 0.013], ["Sc", 0.0262, 0.6311, 0.273], ["O", 0.8254, 0.5195, 0.8877], ["Sc", 0.3495, 0.4468, 0.9773], ["Sc", 0.291, 0.0057, 0.5862], ["O", 0.9646, 0.3332, 0.0362]]}, "structure_after_r2scan": {"lattice_angstrom": [[10.83, -0.116, -0.075], [-0.116, 10.965, 0.085], [-0.075, 0.085, 10.989]], "sites_fractional": [["Al", 0.5976, 0.049, 0.4576], ["O", 0.67, 0.5006, 0.3201], ["O", 0.9538, 0.6432, 0.6801], ["Sc", 0.4404, 0.8413, 0.3308], ["O", 0.8636, 0.7564, 0.9856], ["Sc", 0.006, 0.0162, 0.6136], ["O", 0.6193, 0.473, 0.7594], ["O", 0.1434, 0.0301, 0.4819], ["Sc", 0.6252, 0.0851, 0.1843], ["O", 0.1761, 0.4388, 0.9994], ["O", 0.7388, 0.5916, 0.536], ["O", 0.0054, 0.8486, 0.241], ["O", 0.4942, 0.4247, 0.5739], ["Sc", 0.1186, 0.196, 0.4011], ["O", 0.3848, 0.0509, 0.8198], ["Sc", 0.9019, 0.251, 0.6973], ["Sc", 0.6874, 0.3762, 0.9052], ["Sc", 0.1886, 0.9757, 0.8654], ["Sc", 0.4021, 0.2932, 0.4653], ["O", 0.4833, 0.6954, 0.6114], ["Sc", 0.5255, 0.5674, 0.4504], ["O", 0.7859, 0.2335, 0.8507], ["O", 0.6813, 0.6764, 0.1092], ["Sc", 0.7694, 0.5892, 0.7173], ["O", 0.4319, 0.439, 0.337], ["Sc", 0.3438, 0.1343, 0.2113], ["O", 0.1555, 0.5002, 0.3036], ["Al", 0.6114, 0.3352, 0.6485], ["O", 0.3412, 0.6316, 0.4271], ["Sc", 0.874, 0.8616, 0.8239], ["O", 0.4157, 0.6008, 0.8854], ["O", 0.3873, 0.7595, 0.1777], ["Sc", 0.1336, 0.2629, 0.0509], ["Sc", 0.0196, 0.4662, 0.9079], ["Sc", 0.4243, 0.5284, 0.723], ["O", 0.5159, 0.0689, 0.0282], ["Al", 0.8449, 0.1737, 0.2981], ["Al", 0.8485, 0.3402, 0.1393], ["O", 0.345, 0.8642, 0.9677], ["O", 0.6837, 0.908, 0.4893], ["O", 0.4845, 0.9859, 0.5787], ["O", 0.3221, 0.2496, 0.052], ["Al", 0.3239, 0.7301, 0.5637], ["O", 0.0818, 0.6464, 0.8995], ["O", 0.5153, 0.2302, 0.2296], ["Sc", 0.0644, 0.0088, 0.144], ["Al", 0.804, 0.594, 0.0352], ["O", 0.579, 0.1952, 0.5431], ["O", 0.6058, 0.0043, 0.7801], ["O", 0.4331, 0.5333, 0.1178], ["Al", 0.4835, 0.9528, 0.9171], ["Al", 0.4992, 0.1122, 0.6875], ["O", 0.5704, 0.7169, 0.3457], ["Sc", 0.1202, 0.7099, 0.7367], ["O", 0.0453, 0.3482, 0.7665], ["O", 0.9491, 0.5891, 0.1107], ["Al", 0.7324, 0.8478, 0.0429], ["O", 0.1159, 0.096, 0.9792], ["O", 0.2093, 0.3427, 0.518], ["O", 0.7358, 0.4426, 0.0894], ["O", 0.5868, 0.8344, 0.9624], ["Sc", 0.4776, 0.6991, 0.026], ["Sc", 0.21, 0.2717, 0.6938], ["O", 0.8369, 0.7105, 0.3297], ["O", 0.9839, 0.1932, 0.546], ["O", 0.9587, 0.0658, 0.3019], ["Sc", 0.5522, 0.4023, 0.1895], ["O", 0.7947, 0.9731, 0.9479], ["Sc", 0.3121, 0.5771, 0.2511], ["Al", 0.0364, 0.7182, 0.0347], ["O", 0.2408, 0.9561, 0.2083], ["O", 0.7776, 0.1928, 0.1482], ["O", 0.7403, 0.7678, 0.7358], ["O", 0.8586, 0.0475, 0.7239], ["O", 0.881, 0.3305, 0.3027], ["Sc", 0.9095, 0.6945, 0.509], ["O", 0.9655, 0.5214, 0.448], ["Al", 0.746, 0.0783, 0.8366], ["Al", 0.6955, 0.6574, 0.2722], ["O", 0.5022, 0.0112, 0.3183], ["Sc", 0.832, 0.912, 0.3421], ["O", 0.1401, 0.1816, 0.2115], ["Sc", 0.4421, 0.2076, 0.9239], ["O", 0.1666, 0.6917, 0.1505], ["O", 0.262, 0.8344, 0.6789], ["O", 0.3582, 0.1818, 0.6213], ["O", 0.1564, 0.088, 0.7157], ["Sc", 0.8063, 0.4387, 0.4446], ["O", 0.3042, 0.173, 0.3764], ["O", 0.9481, 0.8806, 0.4943], ["Sc", 0.1582, 0.5198, 0.4834], ["O", 0.7233, 0.9173, 0.1855], ["O", 0.3373, 0.3685, 0.8006], ["O", 0.5594, 0.2403, 0.7735], ["O", 0.7242, 0.0968, 0.3633], ["Sc", 0.6052, 0.8472, 0.6376], ["O", 0.2473, 0.5972, 0.6435], ["O", 0.3079, 0.8588, 0.4544], ["Al", 0.2536, 0.8305, 0.1031], ["O", 0.5312, 0.3543, 0.9951], ["O", 0.7723, 0.354, 0.6101], ["Sc", 0.121, 0.877, 0.3843], ["O", 0.0978, 0.705, 0.4426], ["O", 0.0437, 0.8799, 0.7648], ["O", 0.1076, 0.8676, 0.0158], ["Sc", 0.0245, 0.6319, 0.2746], ["O", 0.8248, 0.5225, 0.8898], ["Sc", 0.3515, 0.4437, 0.9738], ["Sc", 0.2925, 0.001, 0.5901], ["O", 0.9628, 0.3375, 0.0341]]}, "run_times": ["r²SCAN and HSE06 on the channel's crystal in our DFT code (4 atoms): 11 s on 16 vCPUs (Intel Xeon).", "melt and quench of the insulator on the channel with PET-MAD, 10 runs (292 atoms): 882 to 1,529 s each on 16 vCPUs (AMD EPYC, Intel Xeon).", "r²SCAN relaxation of the stack in our DFT code, 10 runs (382 atoms): 391 to 1,156 s each on 16 vCPUs (Intel Xeon).", "melt, quench and vibrations of the glass with PET-MAD, on its energy's gradient, 6 runs (110 atoms): 1,768 to 1,846 s each on 4 vCPUs (Intel Xeon).", "r²SCAN relaxation of the glass in our DFT code, 6 runs (110 atoms): 106 to 324 s each on 16 vCPUs (AMD EPYC, Intel Xeon).", "levels of the glass in our DFT code, once with HSE06 and twice with dielectric-dependent PBE0, 6 runs (110 atoms): 231 to 377 s each on 16 vCPUs (AMD EPYC, Intel Xeon)."]}